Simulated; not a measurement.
{"formula": "BaPt2Zn3", "space_group": "Cmcm", "property": "Bader charges", "method": {"name": "r²SCAN, with Bader's analysis of the density", "program": "our DFT code", "known_error": "In our tests on over 100 crystals, our DFT code's and VASP's mean charges of an element differed by 0.01 e in the median, and by about 0.3 e at most, in perchlorates, where our DFT code's match a calculation with all the electrons."}, "notes": ["A Bader charge is not an oxidation state: in a salt it's usually smaller, and in an alloy it also counts how the atoms share the space.", "Our own script averages the atoms' charges, and gives any maximum of the density on a bond between two like atoms of a non-metal or metalloid to those atoms.", "Electrons between the atoms, as in an electride, count as an atom's unless the density has a maximum there.", "The values leave out spin–orbit coupling."], "structure": {"cell": {"a": 10.441, "b": 8.095, "c": 5.624}, "sites": [["Ba", "4c", 0, 0.1635, 0.25], ["Pt", "8e", 0.2988, 0, 0], ["Zn", "4c", 0, 0.5758, 0.25], ["Zn", "8g", 0.1954, 0.7726, 0.25]], "relaxed_in": "r²SCAN", "starting_structure": "a calculated one from the Alexandria database"}, "values": {"mean_charges_e": {"Ba": 1.26, "Pt": -0.99, "Zn": 0.24}, "mean_basin_volumes_Å3": {"Ba": 26.5, "Pt": 23.2, "Zn": 15.3}}, "ground_state": {"method": "r²SCAN", "program": "our DFT code", "energy_above_hull_meV_per_atom": 0, "magnetic_order": "none"}, "run_times": {"this_property": ["Our DFT code, r²SCAN single point with Bader charges (12 atoms, 360 k-points): 52 s on 4 vCPUs (AMD EPYC)."]}}